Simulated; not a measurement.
{"formula": "K3TlIn2Br6", "space_group": "C2/m", "property": "electric field gradients and quadrupole couplings", "method": {"name": "r²SCAN+rVV10", "program": "dft", "known_error": "In our tests on 74 crystals, 83 quadrupole couplings of various elements lay typically 10% from the measured ones, and within 25% four times in five, though small ones can be far off."}, "notes": ["The gradients are for atoms at rest. Vzz is the tensor's principal value of largest size. A coupling is the size of eQVzz/h, for the isotope's tabulated quadrupole moment Q (Stone, IAEA, INDC(NDS)-0833, 2021). A site's number counts its element's sites in the structure's order.", "Spin–orbit coupling is left out, which can move the gradients at and beside Tl and In. In our tests it moved some heavy elements' by next to nothing, and Bi's in Bi₂Se₃ by over half.", "We haven't compared a gradient at Tl with measurement, so the known error doesn't cover it.", "The remaining notes are on the crystal's structure and ground state.", "Without spin–orbit coupling, the gap in r²SCAN+rVV10 of a halide of Tl or Pb is typically about 10% too narrow.", "With spin–orbit coupling a gap in r²SCAN+rVV10 is usually too narrow, so it needn't be nearer the real one than the gap without."], "caution": "Some of these results are doubtful; see the notes after them.", "values": {"sites": {"K1": {"Vzz_1e21_V_per_m2": 0.06, "asymmetry": 0.16, "isotope": "39K", "quadrupole_coupling_size_MHz": 0.087, "highest_NQR_line_MHz": 0.044}, "K2": {"Vzz_1e21_V_per_m2": -0.033, "asymmetry": 0.95, "isotope": "39K", "quadrupole_coupling_size_MHz": 0.049, "highest_NQR_line_MHz": 0.028}, "Tl": {"Vzz_1e21_V_per_m2": -1.06, "asymmetry": 0.02}, "In": {"Vzz_1e21_V_per_m2": -0.39, "asymmetry": 0.04, "isotope": "115In", "quadrupole_coupling_size_MHz": 7.26, "highest_NQR_line_MHz": 1.21}, "Br1": {"Vzz_1e21_V_per_m2": 0.9, "asymmetry": 0.01, "Vzz_axis": "at 53° to its shortest bond (to K)", "isotope": "79Br", "quadrupole_coupling_size_MHz": 6.73, "highest_NQR_line_MHz": 3.36}, "Br2": {"Vzz_1e21_V_per_m2": 0.86, "asymmetry": 0.52, "Vzz_axis": "at 67° to its shortest bond (to K)", "isotope": "79Br", "quadrupole_coupling_size_MHz": 6.43, "highest_NQR_line_MHz": 3.35}, "Br3": {"Vzz_1e21_V_per_m2": 0.88, "asymmetry": 0.36, "Vzz_axis": "at 62° to its shortest bond (to K)", "isotope": "79Br", "quadrupole_coupling_size_MHz": 6.6, "highest_NQR_line_MHz": 3.37}}}, "structure": {"cell": {"a": 20.326, "b": 4.619, "c": 9.343, "beta": 104.22}, "sites": [["K", "2a", 0, 0, 0], ["K", "4i", 0.3334, 0, 0.6668], ["Tl", "2c", 0, 0, 0.5], ["In", "4i", 0.3332, 0, 0.1666], ["Br", "4i", 0.1655, 0, 0.0866], ["Br", "4i", 0.1684, 0, 0.5804], ["Br", "4i", 0.4987, 0, 0.7543]], "relaxed_in": "r²SCAN+rVV10", "starting_structure": "a calculated one from the Alexandria database"}, "ground_state": {"method": "r²SCAN+rVV10", "program": "dft", "energy_above_hull_meV_per_atom": 37, "magnetic_order": "none"}, "notes_on_the_results": {"notes": ["By Löwdin's projections, Br1's p orbital along the axis of Vzz holds 1.85 electrons, and the two across it 1.86 each on average; Br2's p orbital along the axis of Vzz holds 1.85 electrons, and the two across it 1.86 each on average; Br3's p orbital along the axis of Vzz holds 1.85 electrons, and the two across it 1.86 each on average. These counts move charge from anions to cations, so they compare only between sites with like neighbours, and to about 0.03 electron. In our tests an imbalance of under 0.2 electron followed the gradient poorly.", "Where the asymmetry is near 1, Vzz's sign and axis say little."]}, "run_times": {"this_property": ["r²SCAN+rVV10 single point with electric field gradients (12 atoms, 96 k-points): 19 s on 16 vCPUs (Intel Xeon).", "r²SCAN+rVV10 single point (12 atoms, 96 k-points): 24 s on 16 vCPUs (Intel Xeon).", "Together these used 11 vCPU-minutes."]}}